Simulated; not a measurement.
{"material": "amorphous AlLaO₃ on GaN", "family": "amorphous insulators on GaN and silicon carbide", "design": {"channel": "GaN", "host": "Al", "guest": "La", "share": 0.5, "nitrogen": 0}, "what": "one cell of amorphous AlLaO₃", "formula": "Al21La21O63", "method": "Quenched from the melt with the learned potential PET-MAD, which also gave the vibrations, and relaxed with its cell in r²SCAN (our DFT code). The gap with vibrations is from one snapshot, so its difference from the gap at rest is noisy. A gap is at Γ. It passes over one filled level for every 20 anions, and up to as many empty ones that are spread over fewer than ten atoms. The optical permittivity is from r²SCAN in VASP.", "check_against_measurements": {"summary": "Barriers for holes were compared with 18 photoemission values from three groups, mostly of simple oxides on GaN. A change of insulator within one group's values was 0.63 eV off, against 1.03 eV for predicting no change, but among the metal oxides alone it was hardly better than predicting no change. Barriers for electrons failed the same check (1.6 eV off, no better than no change), and oxynitrides, the interface's own dipole and the other properties are unchecked.", "properties": {"barrier for holes": {"bar": "missed, with an error in a change of 0.63 eV, where 0.5 was allowed and predicting no change gives 1.03", "least_change_taken_as_resolved": "0.65 eV"}}, "failed": {"barrier for electrons": "an error in a change of 1.63 eV, against a bar of 0.50 and 1.60 for predicting no change"}}, "known_limit": "Against 12 measured cases on GaN and SiC, ten of this method's conduction edges were within about 0.8 eV, as often high as low. MgO's was about 3 eV too low, and that of an oxide of Al and Ti 1.5 eV too high. So a change in the barrier for electrons between insulators was no better than predicting none.", "caveats": ["By our own rule, a cell is partly crystallised if its cations' strongest Bragg peak is over half a perfect crystal's. Glassy ones have 0.15 to 0.4 of it, and some lie between.", "The hybrid's gaps of these glasses can miss those of real films by about 2 eV either way. Silica's is 9.9 eV against a measured 8.9 (Afanas'ev and Stesmans, 2000), and MgO's barriers on GaN are 2.3 eV for holes and 0.1 for electrons, against a measured 1.2 and 2.8 (Supardan and colleagues, 2019)."], "quench_ps": 14.1, "partly_crystallised": false, "density_g_cm3": 4.968, "optical_permittivity_zz": 3.497, "gap_ev": {"r2scan": 4.276, "hse06": 5.315, "dielectric_dependent_pbe0": 6.381, "dielectric_dependent_pbe0_with_vibrations": 5.979}, "cations": {"Al": {"anions_around": 4.19, "median_bond_angstrom": 1.775}, "La": {"anions_around": 6.952, "median_bond_angstrom": 2.503}}, "largest_force_left_ev_angstrom": 0.015, "structure_from_learned_potential": {"lattice_angstrom": [[11.495, 0.0, 0.0], [0.0, 11.495, 0.0], [0.0, 0.0, 11.495]], "sites_fractional": [["Al", 0.8689, 0.9937, 0.2099], ["O", 0.1736, 0.7938, 0.5725], ["O", 0.8544, 0.3569, 0.2361], ["Al", 0.2963, 0.8699, 0.6091], ["La", 0.7949, 0.1592, 0.7542], ["O", 0.1408, 0.1904, 0.1671], ["O", 0.9499, 0.131, 0.9196], ["La", 0.9228, 0.2529, 0.4367], ["O", 0.8163, 0.4859, 0.9105], ["O", 0.1544, 0.0212, 0.9031], ["O", 0.6043, 0.3894, 0.2436], ["O", 0.5017, 0.1562, 0.5406], ["O", 0.8194, 0.9339, 0.3463], ["O", 0.2772, 0.1747, 0.3969], ["La", 0.8357, 0.6778, 0.0548], ["Al", 0.2572, 0.283, 0.1316], ["La", 0.4202, 0.3356, 0.8496], ["O", 0.9343, 0.3288, 0.7493], ["Al", 0.1028, 0.0592, 0.2453], ["La", 0.4071, 0.4989, 0.303], ["O", 0.528, 0.6169, 0.1797], ["Al", 0.1689, 0.6596, 0.4958], ["Al", 0.1914, 0.0886, 0.4874], ["La", 0.8675, 0.6, 0.6441], ["O", 0.5933, 0.4212, 0.976], ["O", 0.5352, 0.8478, 0.2917], ["O", 0.4288, 0.8121, 0.5743], ["La", 0.6554, 0.0328, 0.4448], ["O", 0.0765, 0.571, 0.5882], ["O", 0.7797, 0.4288, 0.4414], ["O", 0.6687, 0.3212, 0.7538], ["O", 0.2245, 0.9674, 0.2146], ["Al", 0.4167, 0.092, 0.6452], ["Al", 0.4186, 0.21, 0.3502], ["O", 0.2857, 0.8844, 0.7627], ["La", 0.6036, 0.3463, 0.5486], ["O", 0.951, 0.1192, 0.2783], ["O", 0.7844, 0.7445, 0.8163], ["O", 0.1127, 0.1849, 0.5783], ["La", 0.9719, 0.5487, 0.3262], ["Al", 0.7274, 0.9811, 0.0334], ["O", 0.6514, 0.5536, 0.7473], ["Al", 0.6843, 0.4385, 0.8484], ["Al", 0.0166, 0.001, 0.9685], ["La", 0.9493, 0.2432, 0.1046], ["La", 0.1735, 0.7773, 0.1886], ["O", 0.3267, 0.1426, 0.7628], ["Al", 0.6506, 0.6834, 0.8272], ["O", 0.3264, 0.6874, 0.2876], ["O", 0.4063, 0.9786, 0.9371], ["La", 0.6737, 0.7188, 0.3819], ["La", 0.2315, 0.3562, 0.517], ["Al", 0.7378, 0.4422, 0.2905], ["Al", 0.5371, 0.5529, 0.0389], ["O", 0.0612, 0.3876, 0.4121], ["O", 0.396, 0.5492, 0.9773], ["O", 0.5386, 0.1226, 0.3039], ["O", 0.9536, 0.8817, 0.8974], ["O", 0.0974, 0.0058, 0.4023], ["O", 0.0357, 0.3721, 0.9662], ["O", 0.8, 0.8727, 0.1121], ["O", 0.4395, 0.404, 0.6614], ["O", 0.6221, 0.6627, 0.9735], ["O", 0.7544, 0.1847, 0.5406], ["O", 0.0297, 0.5592, 0.8155], ["O", 0.5377, 0.7622, 0.7678], ["O", 0.6605, 0.8584, 0.5547], ["O", 0.786, 0.0986, 0.1184], ["La", 0.1814, 0.5142, 0.0132], ["O", 0.392, 0.2346, 0.1892], ["O", 0.3015, 0.0156, 0.5679], ["La", 0.11, 0.7767, 0.8006], ["La", 0.4428, 0.6007, 0.6231], ["O", 0.0102, 0.9802, 0.1251], ["O", 0.382, 0.8113, 0.1053], ["La", 0.96, 0.8715, 0.4933], ["O", 0.2867, 0.5612, 0.4904], ["O", 0.2655, 0.3027, 0.9774], ["O", 0.7082, 0.9917, 0.8795], ["O", 0.5188, 0.0022, 0.7252], ["O", 0.5414, 0.187, 0.9173], ["O", 0.2597, 0.6272, 0.7585], ["O", 0.1894, 0.7259, 0.9822], ["Al", 0.4508, 0.7436, 0.2209], ["Al", 0.1491, 0.5296, 0.7182], ["O", 0.8601, 0.6849, 0.4709], ["O", 0.777, 0.5875, 0.241], ["La", 0.3836, 0.7527, 0.9188], ["O", 0.5823, 0.0121, 0.0579], ["Al", 0.2935, 0.0143, 0.8459], ["O", 0.8639, 0.9882, 0.6741], ["Al", 0.9481, 0.433, 0.86], ["Al", 0.8581, 0.8725, 0.774], ["La", 0.6027, 0.2361, 0.1162], ["Al", 0.5483, 0.0351, 0.8977], ["O", 0.4289, 0.3434, 0.4217], ["O", 0.013, 0.6231, 0.1331], ["O", 0.1985, 0.3881, 0.7272], ["O", 0.0889, 0.7071, 0.3741], ["Al", 0.548, 0.865, 0.6552], ["O", 0.9496, 0.7791, 0.6782], ["O", 0.2374, 0.4279, 0.1841], ["La", 0.4145, 0.001, 0.1682], ["La", 0.112, 0.2235, 0.8046], ["O", 0.555, 0.5742, 0.4579]]}, "structure_after_r2scan": {"lattice_angstrom": [[11.801, 0.167, 0.053], [0.167, 11.934, -0.246], [0.053, -0.246, 10.668]], "sites_fractional": [["Al", 0.8898, 0.0448, 0.2252], ["O", 0.1724, 0.7938, 0.5636], ["O", 0.8063, 0.3227, 0.2123], ["Al", 0.2895, 0.863, 0.6153], ["La", 0.7856, 0.1628, 0.7929], ["O", 0.1635, 0.2178, 0.1671], ["O", 0.9419, 0.1674, 0.9421], ["La", 0.9205, 0.2638, 0.4787], ["O", 0.8238, 0.4569, 0.9211], ["O", 0.145, 0.0621, 0.9042], ["O", 0.6018, 0.39, 0.2959], ["O", 0.5, 0.1493, 0.5645], ["O", 0.844, 0.9837, 0.3632], ["O", 0.3115, 0.146, 0.3822], ["La", 0.8429, 0.6462, 0.0492], ["Al", 0.2859, 0.2859, 0.1122], ["La", 0.4591, 0.2933, 0.8698], ["O", 0.9304, 0.3103, 0.715], ["Al", 0.1162, 0.0855, 0.2218], ["La", 0.4223, 0.4924, 0.3246], ["O", 0.5051, 0.6293, 0.1994], ["Al", 0.1897, 0.6744, 0.4508], ["Al", 0.2103, 0.0746, 0.4687], ["La", 0.8445, 0.626, 0.6292], ["O", 0.5841, 0.4282, 0.9947], ["O", 0.5168, 0.8442, 0.3234], ["O", 0.4126, 0.7855, 0.5986], ["La", 0.6822, 0.0259, 0.4905], ["O", 0.0653, 0.5972, 0.5359], ["O", 0.797, 0.4453, 0.4561], ["O", 0.6684, 0.3217, 0.7753], ["O", 0.2332, 0.0024, 0.1579], ["Al", 0.4172, 0.0684, 0.6544], ["Al", 0.4483, 0.1916, 0.4177], ["O", 0.2605, 0.8905, 0.7788], ["La", 0.615, 0.3689, 0.5629], ["O", 0.9757, 0.1575, 0.2769], ["O", 0.7869, 0.7427, 0.8193], ["O", 0.1262, 0.179, 0.5491], ["La", 0.9675, 0.5638, 0.3342], ["Al", 0.7313, 0.9373, 0.051], ["O", 0.671, 0.5503, 0.7512], ["Al", 0.6847, 0.444, 0.8669], ["Al", 0.0083, 0.0356, 0.9626], ["La", 0.9847, 0.3142, 0.1232], ["La", 0.1638, 0.8279, 0.1864], ["O", 0.3316, 0.1333, 0.7723], ["Al", 0.6572, 0.6806, 0.8374], ["O", 0.2993, 0.709, 0.333], ["O", 0.4059, 0.9853, 0.9435], ["La", 0.6547, 0.7083, 0.3738], ["La", 0.2108, 0.3438, 0.4454], ["Al", 0.7404, 0.4355, 0.2982], ["Al", 0.5298, 0.565, 0.0451], ["O", 0.0344, 0.38, 0.3582], ["O", 0.4007, 0.5826, 0.9656], ["O", 0.5553, 0.1288, 0.32], ["O", 0.9533, 0.9219, 0.8763], ["O", 0.1218, 0.9979, 0.3681], ["O", 0.0554, 0.3858, 0.9227], ["O", 0.8038, 0.8232, 0.1111], ["O", 0.461, 0.408, 0.704], ["O", 0.642, 0.6425, 0.9903], ["O", 0.7454, 0.2032, 0.5437], ["O", 0.9911, 0.5511, 0.7633], ["O", 0.538, 0.7527, 0.7915], ["O", 0.6565, 0.8257, 0.5625], ["O", 0.7749, 0.0657, 0.1267], ["La", 0.1943, 0.5194, 0.0006], ["O", 0.4226, 0.2225, 0.1159], ["O", 0.309, 0.9984, 0.5632], ["La", 0.0892, 0.7756, 0.7941], ["La", 0.4084, 0.5802, 0.6587], ["O", 0.0121, 0.9968, 0.1253], ["O", 0.3625, 0.8181, 0.1322], ["La", 0.9685, 0.8659, 0.4727], ["O", 0.2759, 0.5483, 0.4896], ["O", 0.2721, 0.3241, 0.9519], ["O", 0.7209, 0.9563, 0.8805], ["O", 0.5191, 0.9759, 0.7235], ["O", 0.5941, 0.148, 0.9149], ["O", 0.2174, 0.6112, 0.7613], ["O", 0.1716, 0.7332, 0.9894], ["Al", 0.4216, 0.7513, 0.2573], ["Al", 0.1221, 0.5322, 0.6678], ["O", 0.8488, 0.7106, 0.4398], ["O", 0.7719, 0.5662, 0.2356], ["La", 0.3705, 0.7725, 0.9292], ["O", 0.583, 0.9487, 0.0571], ["Al", 0.2824, 0.0224, 0.8658], ["O", 0.8171, 0.9969, 0.6602], ["Al", 0.9431, 0.4236, 0.8265], ["Al", 0.8331, 0.888, 0.7762], ["La", 0.6306, 0.2281, 0.1498], ["Al", 0.5617, 0.0035, 0.9019], ["O", 0.4225, 0.3342, 0.4445], ["O", 0.0147, 0.5481, 0.1202], ["O", 0.1647, 0.3925, 0.6542], ["O", 0.0782, 0.7267, 0.3443], ["Al", 0.5392, 0.835, 0.6588], ["O", 0.9321, 0.8002, 0.6676], ["O", 0.2723, 0.4211, 0.1912], ["La", 0.4244, 0.012, 0.1807], ["La", 0.1301, 0.2406, 0.7844], ["O", 0.5455, 0.5703, 0.4874]]}, "run_times": ["r²SCAN and HSE06 on the channel's crystal in our DFT code (4 atoms): 11 s on 16 vCPUs (Intel Xeon).", "melt, quench and vibrations of the glass with PET-MAD, 6 runs (105 atoms): 854 to 948 s each on 4 vCPUs (Intel Xeon).", "r²SCAN relaxation of the glass in our DFT code, 6 runs (105 atoms): 147 to 746 s each on 16 vCPUs (AMD EPYC, Intel Xeon).", "levels of the glass in our DFT code, once with HSE06 and twice with dielectric-dependent PBE0, 6 runs (105 atoms): 318 to 396 s each on 16 vCPUs (AMD EPYC, Intel Xeon).", "melt and quench of the insulator on the channel with PET-MAD, 10 runs (287 atoms): 740 to 1,982 s each on 16 vCPUs (AMD EPYC, Intel Xeon).", "r²SCAN relaxation of the stack in our DFT code, 10 runs (377 atoms): 359 to 1,280 s each on 16 vCPUs (AMD EPYC, Intel Xeon)."]}